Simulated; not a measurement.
{"formula": "BaSn2As2", "space_group": "R-3m", "property": "Mössbauer parameters", "of": {"nucleus": "119Sn"}, "method": {"name": "r²SCAN+rVV10", "program": "dft", "known_error": "In our tests its isomer shifts missed 27 measured ones by 0.12 mm/s on average, and its splittings were typically a quarter off, and too large for tin(II)."}, "notes": ["The parameters are for atoms at rest. Velocities are for the γ ray of 23.87 keV. The splitting has the sign of eQVzz, for the excited level's tabulated quadrupole moment Q of −132 mb (Stone, IAEA, INDC(NDS)-0833, 2021).", "The isomer shift is against CaSnO₃ or SnO₂, from the density at the nucleus by a straight line that is fitted to the measured shifts of 27 sites. How well it ranks similar crystals hasn't been tested.", "Spin–orbit coupling is left out, which can move the gradients at and beside Sn. In our tests it moved some heavy elements' by next to nothing, and Bi's in Bi₂Se₃ by over half.", "The remaining notes are on the crystal's structure and ground state.", "The ground state's two gaps alone don't show whether spin–orbit coupling has inverted the bands."], "caution": "The crystal's structure or ground state is in some doubt; see the notes after the results.", "structure": {"cell": {"a": 4.289, "c": 27.506}, "sites": [["Ba", "3a", 0, 0, 0], ["Sn", "6c", 0, 0, 0.2076], ["As", "6c", 0, 0, 0.4109]], "relaxed_in": "r²SCAN+rVV10", "starting_structure": "a calculated one from the Alexandria database"}, "values": {"sites": {"Sn": {"isomer_shift_mm_per_s": 2.8, "quadrupole_splitting_mm_per_s": 0.58, "Vzz_1e21_V_per_m2": -6.97, "asymmetry": 0, "Vzz_axis": "along c"}}}, "ground_state": {"method": "r²SCAN+rVV10", "program": "dft", "energy_above_hull_meV_per_atom": 0, "magnetic_order": "none"}, "notes_on_the_results": {"notes": ["By Löwdin's projections, Sn's valence shell holds 1.63 s and 2.14 p electrons, of which the p orbital along the axis of Vzz holds 0.79 electrons, and the two across it 0.67 each on average. These counts move charge from anions to cations, so they compare only between sites with like neighbours, and to about 0.03 electron. In our tests an imbalance of under 0.2 electron followed the gradient poorly. In a few test crystals an s electron was worth about +3.6 mm/s of shift, and a p electron −0.4.", "The remaining notes are on the crystal's structure and ground state.", "Learned potentials relaxed some other structures of this formula and put them higher, and DFT didn't calculate them, so one may still be lower.", "The ground state's bands, in r²SCAN+rVV10, touch or overlap only slightly, and that functional can close a real gap."]}, "run_times": {"this_property": ["r²SCAN+rVV10 single point with electric field gradients (5 atoms, 3,200 k-points): 14 s on 16 vCPUs (AMD EPYC).", "r²SCAN+rVV10 single point with electric field gradients (5 atoms, 1,350 k-points): 28 s on 4 vCPUs (AMD EPYC).", "r²SCAN+rVV10 single point (5 atoms, 722 k-points): 20 s on 4 vCPUs (AMD EPYC).", "Together these used 6.9 vCPU-minutes."]}}